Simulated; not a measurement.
{"material": "amorphous Nb₄₆Hf₃₃Ti₂₁ oxide", "family": "optical oxide films and glasses", "design": {"base": "Nb", "second": "Ti", "second_percent": 21, "third": "Hf", "third_percent": 33, "fourth": null, "fourth_percent": 0}, "nominal_atomic_percent": {"Hf": 10.22, "Nb": 14.24, "O": 69.04, "Ti": 6.5}, "method": "One cell of this glass, which learned potentials quenched from the melt and DFT then relaxed. One cell's values scatter about the glass's. Springs kept the hot anions from pairing. So fast a quench leaves more disorder than a real glass has, and the composition may really crystallise or unmix. VASP then calculated the cells in r²SCAN+rVV10 at one k-point, without spin. A cell counts as relaxed if no force is over 0.15 eV/Å. A learned potential proposes how the ions follow a strain or a field, and directions in which it slides are pinned. That can leave one cell's modulus a fifth too high. The moduli are Voigt's averages, an upper bound. Neighbours are counted within 1.32 times the cation's usual distance to its three nearest anions, and their means are over the cations. The mean bond length averages each kind of bond's median. The formation energy is from the elements' crystals and molecules, whose runs had their own cutoff and k-meshes, with no correction. The electrons' responses are plain r²SCAN's. The spectrum is of independent electrons on a finer mesh, with the empty bands raised by HSE06's shift. Tauc's line is fitted where α is 30,000 to 200,000 per cm, and no gap is given where it ends well below the cells' lowest transitions. The index is at 633 nm, from ε∞ in a finite field, with that spectrum's dispersion.", "check_against_measurements": {"summary": "Against measurements on dense films and bulk glasses of oxides and oxynitrides, this method's mean error, and its root-mean-square error in a change, were: density 1% low and 5% (45 cases); Young's modulus 18% low and 21% (29 cases); index 1% high and 3% (34 cases); dielectric constant κ 3% low and 37% (76 cases); Tauc gap 13% low and 23% (31 cases, and 1 with no value). Over amorphous materials of all sorts, they were 1% high and 2% for 50 bond lengths, and 1% high and 13% for 53 coordination numbers. No formation energy or thermal conductivity was compared.", "properties": {"density": {"bar": "met", "least_change_taken_as_resolved": "12%"}, "Young's modulus": {"bar": "missed, with an error in a change of 21% (23% among films), against a bar of 11% and 64% for predicting no change", "least_change_taken_as_resolved": "26%"}, "refractive index": {"bar": "missed, with an error in a change of 4.1% among films, against a bar of 3.5% and 19% for predicting no change", "least_change_taken_as_resolved": "7%"}, "dielectric constant κ": {"bar": "missed, with an error in a change of 37% (45% among films), against a bar of 15% and 90% for predicting no change", "least_change_taken_as_resolved": "57%"}, "Tauc gap": {"bar": "missed, with an error in a change of 23%, against a bar of 9% and 39% for predicting no change", "least_change_taken_as_resolved": "26%"}, "mean bond length": {"bar": "missed, with an error in a change of 2.7% among films, against a bar of 2% and 22% for predicting no change", "least_change_taken_as_resolved": "4%"}, "mean coordination number": {"bar": "missed, with an error in a change of 13% (15% among films), against a bar of 10% and 69% for predicting no change", "least_change_taken_as_resolved": "17%"}}}, "atoms_in_the_cell": {"Hf": 10, "Nb": 14, "O": 67, "Ti": 6}, "density_g_per_cm3": 6.063, "youngs_modulus_gpa": 99.197, "mean_coordination": 5.9, "mean_bond_length_angstrom": 2.007, "formation_energy_ev_per_atom": -3.21, "bulk_modulus_gpa": 70.003, "shear_modulus_gpa": 39.245, "failures": [], "structure_from_the_learned_potential": {"cubic_cell_side_angstrom": 10.729, "positions_angstrom": {"Hf": [[4.454, 10.132, 3.326], [0.075, 5.817, 7.187], [3.167, 7.125, 6.016], [8.825, 9.843, 2.583], [6.639, 7.057, 3.169], [4.993, 4.252, 2.279], [10.417, 7.177, 0.468], [0.798, 4.397, 4.247], [2.173, 5.996, 9.52], [6.522, 1.168, 1.247]], "Nb": [[10.281, 1.263, 0.491], [3.871, 9.183, 0.081], [1.049, 0.518, 3.816], [2.173, 3.299, 7.66], [5.272, 3.948, 6.098], [6.212, 1.249, 8.164], [10.264, 9.324, 5.972], [6.563, 8.758, 6.175], [7.29, 6.139, 8.569], [9.301, 3.209, 8.763], [3.186, 10.505, 6.782], [2.704, 7.006, 2.921], [7.14, 1.944, 4.364], [8.622, 4.187, 1.752]], "O": [[0.811, 4.404, 8.625], [2.64, 10.57, 10.462], [4.099, 8.806, 6.692], [8.283, 8.069, 3.221], [7.889, 7.569, 9.56], [3.272, 2.546, 10.28], [10.565, 0.414, 2.278], [5.57, 9.122, 10.084], [5.436, 3.67, 4.234], [3.568, 2.784, 2.112], [8.822, 6.292, 7.275], [9.264, 3.052, 0.298], [6.85, 9.86, 1.774], [5.77, 3.19, 0.623], [10.381, 9.642, 4.077], [3.849, 8.584, 1.897], [8.186, 3.462, 4.822], [10.08, 10.473, 7.487], [0.318, 7.78, 6.361], [1.846, 1.445, 7.651], [1.333, 4.187, 6.211], [9.604, 3.933, 7.11], [8.426, 8.785, 5.916], [4.587, 0.272, 1.238], [5.466, 3.006, 8.367], [7.223, 6.204, 4.867], [9.138, 5.832, 1.022], [3.716, 4.936, 0.541], [0.053, 10.42, 10.315], [1.329, 10.494, 5.577], [8.328, 4.711, 9.367], [1.226, 7.456, 1.819], [3.903, 0.188, 5.095], [6.434, 7.269, 1.141], [3.07, 7.674, 10.101], [1.091, 5.198, 0.342], [4.362, 0.576, 7.943], [6.296, 7.382, 7.317], [5.731, 1.016, 3.288], [9.139, 8.696, 0.843], [6.836, 4.672, 6.961], [5.743, 5.478, 9.465], [10.03, 4.053, 2.868], [0.265, 6.913, 9.319], [6.616, 10.296, 7.157], [4.452, 5.658, 5.958], [10.12, 5.52, 5.168], [6.944, 5.07, 2.38], [0.975, 2.309, 4.204], [1.22, 2.225, 1.08], [8.222, 0.477, 4.173], [2.548, 0.199, 2.788], [2.087, 4.873, 2.708], [4.495, 6.171, 2.923], [3.078, 8.342, 4.216], [6.248, 2.023, 6.071], [8.534, 0.668, 0.924], [7.525, 2.561, 2.425], [1.888, 9.636, 7.987], [3.641, 3.066, 6.468], [3.34, 4.495, 8.686], [2.098, 6.496, 7.528], [5.774, 8.713, 4.343], [1.945, 6.245, 4.592], [10.689, 1.91, 9.319], [8.079, 1.962, 8.252], [6.366, 0.904, 9.936]], "Ti": [[0.711, 0.116, 8.632], [2.154, 3.955, 1.105], [7.145, 8.554, 0.283], [3.052, 1.361, 0.868], [4.836, 3.922, 9.873], [8.318, 5.085, 5.718]]}}, "structure_relaxed_by_dft": {"cubic_cell_side_angstrom": 10.677, "positions_angstrom": {"Hf": [[4.435, 10.07, 3.254], [0.088, 5.8, 7.201], [3.09, 7.16, 6.008], [8.741, 9.782, 2.639], [6.606, 7.014, 3.152], [4.925, 4.251, 2.286], [10.329, 7.148, 0.437], [0.827, 4.401, 4.263], [2.196, 5.943, 9.518], [6.477, 1.17, 1.213]], "Nb": [[10.197, 1.185, 0.49], [3.883, 9.158, 0.02], [1.056, 0.527, 3.8], [2.18, 3.249, 7.674], [5.213, 3.98, 6.094], [6.215, 1.258, 8.076], [10.173, 9.243, 5.962], [6.453, 8.687, 6.158], [7.285, 6.108, 8.559], [9.322, 3.18, 8.728], [3.171, 10.511, 6.706], [2.683, 6.998, 2.883], [7.069, 1.948, 4.33], [8.596, 4.155, 1.764]], "O": [[0.807, 4.312, 8.642], [2.643, 10.548, 10.29], [4.177, 8.795, 6.592], [8.281, 7.979, 3.234], [7.962, 7.513, 9.568], [3.165, 2.584, 10.169], [10.4, 0.513, 2.339], [5.589, 9.1, 9.995], [5.368, 3.68, 4.223], [3.538, 2.752, 2.053], [8.779, 6.282, 7.247], [9.244, 3.011, 0.305], [6.767, 9.811, 1.84], [5.716, 3.184, 0.636], [10.343, 9.611, 4.071], [3.818, 8.541, 1.839], [8.124, 3.489, 4.762], [10.104, 10.31, 7.54], [0.369, 7.723, 6.301], [1.87, 1.37, 7.635], [1.339, 4.184, 6.233], [9.57, 3.928, 7.073], [8.347, 8.726, 5.905], [4.542, 0.258, 1.184], [5.433, 3.029, 8.294], [7.128, 6.211, 4.895], [9.056, 5.804, 1.026], [3.644, 4.935, 0.499], [0.115, 10.265, 10.344], [1.309, 10.466, 5.562], [8.33, 4.67, 9.333], [1.202, 7.427, 1.78], [3.86, 0.214, 5.008], [6.417, 7.246, 1.118], [3.08, 7.647, 10.016], [1.04, 5.176, 0.371], [4.368, 0.605, 7.871], [6.263, 7.349, 7.366], [5.664, 1.064, 3.237], [9.091, 8.674, 0.898], [6.797, 4.67, 6.953], [5.732, 5.47, 9.474], [10.035, 4.049, 2.853], [0.258, 6.846, 9.247], [6.589, 10.244, 7.119], [4.391, 5.681, 5.949], [10.068, 5.512, 5.149], [6.892, 5.019, 2.385], [1.019, 2.32, 4.191], [1.199, 2.178, 1.07], [8.117, 0.45, 4.221], [2.504, 0.18, 2.696], [2.145, 4.84, 2.716], [4.484, 6.177, 2.9], [3.024, 8.352, 4.175], [6.213, 2.038, 6.04], [8.436, 0.586, 0.824], [7.533, 2.509, 2.39], [1.977, 9.502, 7.893], [3.601, 3.027, 6.423], [3.361, 4.506, 8.596], [2.104, 6.449, 7.535], [5.735, 8.669, 4.29], [1.926, 6.247, 4.569], [10.647, 1.795, 9.286], [8.083, 1.947, 8.185], [6.303, 0.951, 9.862]], "Ti": [[0.815, 0.011, 8.662], [2.09, 3.909, 1.108], [7.15, 8.529, 0.279], [3.012, 1.356, 0.816], [4.818, 3.919, 9.81], [8.283, 5.086, 5.684]]}}, "run_times": ["melt and quench on the learned potential PET-MAD-S 1.6 (with VASP's single points, to correct its pressure), 6 runs (97 to 100 atoms): 5,981 to 18,833 s each on 4 vCPUs (AMD EPYC).", "r²SCAN+rVV10 relaxation in VASP, 6 runs (97 to 100 atoms): 315 to 3,572 s each on 16 vCPUs (AMD EPYC, Intel Xeon).", "r²SCAN response to a field in VASP, 4 runs (97 to 100 atoms): 1,879 to 3,995 s each on 16 vCPUs (AMD EPYC, Intel Xeon).", "r²SCAN+rVV10 force constants in VASP, 4 runs (97 to 100 atoms): 872 to 1,062 s each on 16 vCPUs (AMD EPYC).", "r²SCAN+rVV10 elastic constants in VASP, 6 runs (97 to 100 atoms): 962 to 2,065 s each on 16 vCPUs (AMD EPYC, Intel Xeon).", "HSE06 levels in VASP, 4 runs (97 to 100 atoms): 271 to 366 s each on 16 vCPUs (AMD EPYC, Intel Xeon).", "r²SCAN optical spectrum in VASP, 4 runs (97 to 100 atoms): 655 to 792 s each on 16 vCPUs (Intel Xeon).", "r²SCAN response to a field in VASP (again, by damped steps, as the Born charges had missed their sum rule) (97 atoms): 6,928 s on 16 vCPUs (AMD EPYC)."]}